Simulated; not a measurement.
{"step": "Rh(cod)(Cp)* + O* → Rh(cod)* + cyclo[CH(O)CHCHCHCH]*", "abbreviations": {"cod": "1,5-cyclooctadiene, C8H12", "Cp": "cyclopentadienyl, C5H5"}, "face": "Rh(211)", "about": "Part of a network of reactions for the thermal atomic layer deposition of Rh on itself. The slab was cut from the crystal at rev-vdW-DF2's lattice (a = 3.811 Å), and is 8.4 Å thick, with its lowest 50% of atoms held. It has (111) terraces three atoms wide, between (100) steps. In rev-vdW-DF2's tests of this slab with Cl, CO and an adatom, a finer k-mesh than the energies' moved an energy of adsorption by up to 0.02 eV (1.3%), a wider cell (where the site was the same) by 0.006 eV (0.4%), and more held layers by 0.03 eV (1.7%), where the percentages are of those energies' mean size. The clean slab has no moment in rev-vdW-DF2, but r²SCAN+rVV10 has a magnetic state that is 2 meV an atom lower, which isn't used.", "method": "Plane-wave PAW DFT in our DFT code. rev-vdW-DF2 made the structures and vibrations, from starts that learned potentials proposed, and r²SCAN+rVV10, optB88-vdW and RPBE are single points on those structures. optB88-vdW is close kin to rev-vdW-DF2, so their agreement shows little, and RPBE has no dispersion, so it binds large fragments too weakly. A star marks what is adsorbed. Each fragment is alone in its cell on a clean face, where a film that grows is crowded and rough. Energies are electronic, with no zero-point energy unless they say so. The slab is Rh120, with its lowest 60 atoms held, in a cell of 1.78 nm² by 27.5 Å, with a dipole correction. Its k-mesh is 2×2 shifted for structures and 2×2 shifted for energies, which are extrapolated from a Gaussian smearing of 0.2 eV. Each energy had a search for lower electronic states. rev-vdW-DF2's also tested for a magnet, and the other methods have spin only where it found one. Wavenumbers are with the slab held still, so by the reduced mass the stretch of a bond to one of its atoms is too low, by up to about half where that atom is much the lighter. Reactants and products are each at their lowest found, and apart, from runs that aren't among those timed here. For a metal complex that any cycle doses, a whole silane, H2, O2, O3 and N2O, that is only among the forms in which it lands from the gas. Atoms count as bonded within 1.22 times the sum of their covalent radii plus 0.1 Å, and hollows of different stacking aren't told apart.", "search": "The learned potential PET-MAD began 64 scans, and refined the lowest. Another learned potential climbed from 32 copies of the lowest tops. DFT tried 2 of the lowest paths, and a lower one may exist. Moves between sites and conformers are taken to be faster than the step. One calculator jumped between all these structures, which is the likely cause of any warning on its trajectory's energy.", "known_errors": ["Against 15 barriers of small molecules on Ru, Rh, Ir and NiAl, derived from measurements (three are those of functionals that match molecular beams, one of them RPBE), the mean absolute error was 0.41 eV (46% of the mean size) in rev-vdW-DF2, 0.50 (55%) in r²SCAN+rVV10, 0.35 (39%) in optB88-vdW and 0.16 (18%) in RPBE. On average rev-vdW-DF2 put the 7 from the gas 0.56 eV (77%) too low, the 5 splittings on the surface 0.29 eV (31%) too low and the 3 recombinations 0.28 eV (22%) too high. In rev-vdW-DF2, 29 differences between them of over 0.2 eV (0.87 on average) were 58% off, and 86% had the right sign. So rev-vdW-DF2 missed our pass mark (0.2 eV and 25%, with differences under 50% off and 85% right in sign). RPBE met it. Trends between faces are barely tested. No measured case had a halogen, a precursor or a large ligand, or was on Mo or a silicide.", "In all 26 whole reactions that were checked against tabulated enthalpies (of metal halides, carbonyls and RuO₄), all four methods put the way from the gaseous precursor to the film too far uphill, by a mean 1.6 to 1.9 eV a molecule (47% to 57% of the mean size). Their spread doesn't show this error, and how it's shared among the steps is unknown.", "A random 162 steps were searched again on PET-MAD alone, about three times as hard and from another seed. In rev-vdW-DF2 its top was over 0.1 eV lower (about 14% of a typical barrier) in 24, and that much higher in 11. Only 10 of the lower ones were converged saddles that lead to the products, and those were at most 0.5 eV lower.", "As a test of the program alone, VASP made r²SCAN+rVV10 single points on the same structures for 1099 steps of smaller fragments without spin. Its barriers differed from our DFT code's by a mean 0.004 eV (0.6% of their mean size), and by at most 0.03."], "outcome": "On the lowest proposed path DFT couldn't converge this step's saddle, so the barrier is only an estimate, which may be too high or too low. The top is no stationary point: DFT relaxed it with its reacting coordinates held where PET-MAD's path was highest, and with springs on any other bond within the adsorbate that was about to part. Its distances from the slab were held too, as a first relaxation slid away from that point or was otherwise unsound. ", "reaction_energy_eV": {"rev-vdW-DF2": -0.71, "r²SCAN+rVV10": -0.71, "optB88-vdW": -0.79, "RPBE": -1.43, "range": "0.72 eV, 79% of their mean size (0.08 eV without RPBE)", "signs": "agree"}, "in_rev-vdW-DF2": {"apart": {"Rh(cod)(Cp)*": "Rh to 5 Rh; C to 1 Rh (×5)", "O*": "O to 2 Rh", "Rh(cod)*": "Rh to 5 Rh", "cyclo[CH(O)CHCHCHCH]*": "O to 1 Rh; C to 1 Rh (×4)"}, "at_the_top": {"bonds_to_the_slab_Å": {"Rh1–Rh(s)": [2.56, 2.59, 2.67, 2.72, 2.72], "C2–Rh(s)": [2.09], "C22–Rh(s)": [2.28], "C24–Rh(s)": [2.08], "C26–Rh(s)": [2.13], "C28–Rh(s)": [2.13], "C30–Rh(s)": [2.42], "O32–Rh(s)": [1.89, 1.93]}, "own_bonds_Å": {"Rh1–C4": 2.15, "C2–C4": 1.48, "C4–C6": 1.53, "C6–C9": 1.54, "Rh1–C12": 2.16, "C9–C12": 1.52, "Rh1–C14": 2.21, "C12–C14": 1.41, "C14–C16": 1.5, "C2–C19": 1.52, "C16–C19": 1.54, "C22–C24": 1.47, "C24–C26": 1.5, "C26–C28": 1.5, "C22–C30": 1.42, "C28–C30": 1.45}, "bader_charge_e": -0.8, "bader_charges_e": {"Rh1": 0.2, "C2": -0.09, "C4": -0.13, "C6": 0.05, "C9": 0.05, "C12": -0.09, "C14": -0.08, "C16": 0.03, "C19": 0.04, "C22": -0.08, "C24": -0.07, "C26": -0.04, "C28": -0.1, "C30": -0.08, "O32": -0.72}, "work_function_eV": {"clean": 5.14, "with_it": 4.39}, "d_band_centre_of_the_bonded_atoms_when_clean_eV": -1.76, "largest_move_of_a_slab_atom_Å": 0.49, "wavenumbers_cm-1": "58 71 76 93 120 121 140 151 175 182 207 221 240 255 267 282 319 327 345 379 383 443 467 498 515 540 568 585 619 653 729 734 740 752 759 773 789 800 827 838 846 864 867 877 896 928 950 957 981 987 1000 1015 1026 1059 1075 1087 1109 1138 1155 1173 1178 1197 1213 1220 1242 1268 1269 1292 1294 1308 1311 1328 1332 1368 1372 1421 1423 1448 1458 2494 2697 2764 2876 2892 2895 2921 2936 2939 2951 2961 2980 2995 3022 3055 3059 3071"}}, "notes": ["Whatever has over nine atoms other than H is in a wider cell than the rest. Each energy is taken against its own cell's clean slab.", "Another path has a saddle in rev-vdW-DF2, at +0.64 eV from this top."], "doubts": ["Some of these results are doubtful; see the notes after them."], "notes_on_the_results": {"doubts": ["Rh(cod)(Cp)* has a ring that lies on the slab, and holds its Rh by only one carbon, so it's well on the way to splitting."]}, "run_times": ["a search for a fragment's poses with the learned potential PET-MAD (151 atoms): 1,930 s on 16 vCPUs (Intel Xeon).", "a search for a step's saddles with the learned potential PET-MAD, 3 runs (152 atoms): 6,557 to 9,301 s each on 16 vCPUs (AMD EPYC, Intel Xeon).", "rev-vdW-DF2 search for a saddle and its ends in our DFT code, with the learned potential PET-MAD choosing the steps, 4 runs (152 atoms): 1,706 to 31,680 s each on 16 vCPUs (AMD EPYC, Intel Xeon).", "rev-vdW-DF2 relaxation of a slab in our DFT code (120 atoms): 124 s on 16 vCPUs (AMD EPYC).", "rev-vdW-DF2 single point on a slab in our DFT code, with a search for lower electronic states, 3 runs (120 to 152 atoms): 92 to 965 s each on 16 vCPUs (AMD EPYC, Intel Xeon).", "r²SCAN+rVV10 single point on a slab in our DFT code, with a search for lower electronic states, 2 runs (120 to 152 atoms): 231 to 1,266 s each on 16 vCPUs (AMD EPYC, Intel Xeon).", "optB88-vdW single point on a slab in our DFT code, with a search for lower electronic states, 2 runs (120 to 152 atoms): 150 to 195 s each on 16 vCPUs (AMD EPYC).", "RPBE single point on a slab in our DFT code, with a search for lower electronic states, 2 runs (120 to 152 atoms): 76 to 79 s each on 16 vCPUs (AMD EPYC).", "searches for saddles and their ends with a learned potential, and not DFT (152 atoms): 43 s on one shared H100.", "rev-vdW-DF2 relaxation of a held top in our DFT code, with the learned potential PET-MAD choosing the steps (152 atoms): 1,237 s on 16 vCPUs (Intel Xeon).", "rev-vdW-DF2 force constants of an adsorbate by finite differences in our DFT code, 6 runs (152 atoms): 1,499 to 5,734 s each on 16 vCPUs (AMD EPYC, Intel Xeon)."]}